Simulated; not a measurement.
{"formula": "Li2ZrF6", "space_group": "P-31m", "property": "relaxed structure and ground state", "method": {"name": "PBEsol", "program": "dft", "in_general": "The crystal is relaxed with density functional theory in a plane-wave PAW code, using PBEsol, a GGA functional, with spin. DFT starts from a learned potential's guess (PET-MAD or PET-OMat) where that lies near the starting structure, and from the starting structure too where the guess goes far. A few collinear magnetic orders are tried wherever a moment survives, and the relaxation keeps the starting symmetry unless such an order lowers it. All this is at 0 K, for perfectly ordered crystals, without zero-point energy, spin–orbit coupling, a Hubbard U or long-range dispersion forces."}, "values": {"volume_Å3_per_atom": 11.06, "density_g_per_cm3": 3.66, "formation_energy_eV_per_atom": -3.427, "band_gap_eV": 6.86, "least_direct_gap_eV": 6.95, "magnetic_order": "none"}, "structure": {"cell": {"a": 4.978, "c": 4.638}, "sites": [["Li", "2c", "1/3", "2/3", 0], ["Zr", "1b", 0, 0, 0.5], ["F", "6k", 0.328, 0, 0.244]], "relaxed_in": "PBEsol", "starting_structure": "a measured one from the Crystallography Open Database", "before_relaxation": {"space_group": "P-31m", "cell": {"a": 4.973, "c": 4.658}, "sites": [["Li", "2c", "1/3", "2/3", 0], ["Zr", "1b", 0, 0, 0.5], ["F", "6k", 0.3276, 0, 0.245]]}}, "measured": ["Measured at an unlisted temperature: a = 4.973 Å and c = 4.658 Å (Brunton, Acta Crystallographica B 29, 2294, 1973; COD 2106851). The relaxed volume is 0.2% smaller. In the measured cell, the relaxed fractional coordinates put every atom within 0.01 Å of its measured place."], "notes_on_the_results": {"notes": ["Relaxed Li₂ZrF₆: space group P-31m, 9 atoms in the primitive cell, 11.06 Å³ per atom, 3.66 g/cm³", "Neighbours: Li has 6 F at 2.02 Å [LiF₆ octahedron]. Zr has 6 F at 2.02 Å [ZrF₆ octahedron]. F has 1 Zr at 2.02 Å and 2 Li at 2.02 Å. The shortest Li–Li distance is 2.87 Å and Li–Zr 3.69 Å.", "Formation energy: −3.427 eV per atom, from bcc Li (space group Im-3m), hcp Zr (space group P6_3/mmc) and F₂ molecules.", "Magnetism: no moments survive from a start with parallel spins.", "Band gap (PBEsol): 6.86 eV, indirect, from Γ to M. The least direct gap is 6.95 eV, at a point near k = (0.44, 0, 0). Here k is in the reciprocal axes of the conventional cell."]}, "run_times": {"this_calculation": ["PBEsol single point, 2 runs (9 atoms): 4 s (5×5×5 k-mesh, spin-polarised) and 4 s (8×8×8 k-mesh) on 4 vCPUs (AMD EPYC).", "PBEsol relaxation (9 atoms, 5×5×5 k-mesh, 6 steps): 4 s on 4 vCPUs (AMD EPYC).", "PBEsol single point with band energies, 3 runs (9 atoms, 5×5×5 k-mesh): from 3 s (bands at 47 k-points) to 4 s (bands at 106 k-points) on 4 vCPUs (AMD EPYC), summing to 10 s.", "Together these used 88 vCPU-seconds."]}}